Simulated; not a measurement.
{"formula": "LaTaNbRu2", "space_group": "I-4m2", "property": "Bader charges", "method": {"name": "r²SCAN, with Bader's analysis of the density", "program": "our DFT code", "known_error": "In our tests on over 100 crystals, our DFT code's and VASP's mean charges of an element differed by 0.01 e in the median, and by about 0.3 e at most, in perchlorates, where our DFT code's match a calculation with all the electrons."}, "notes": ["A Bader charge is not an oxidation state: in a salt it's usually smaller, and in an alloy it also counts how the atoms share the space.", "Our own script averages the atoms' charges, and gives any maximum of the density on a bond between two like atoms of a non-metal or metalloid to those atoms.", "Electrons between the atoms, as in an electride, count as an atom's unless the density has a maximum there.", "The values leave out spin–orbit coupling."], "structure": {"cell": {"a": 4.4, "c": 10.779}, "sites": [["La", "2a", 0, 0, 0], ["Ta", "2c", 0, 0.5, 0.25], ["Nb", "2d", 0, 0.5, 0.75], ["Ru", "4e", 0, 0, 0.3748]], "relaxed_in": "r²SCAN", "starting_structure": "a calculated one from the Alexandria database"}, "values": {"mean_charges_e": {"La": 1.43, "Ta": 0.89, "Nb": 0.9, "Ru": -1.61}, "mean_basin_volumes_Å3": {"La": 22.2, "Ta": 17.1, "Nb": 16.1, "Ru": 24.5}}, "ground_state": {"method": "r²SCAN", "program": "our DFT code", "energy_above_hull_meV_per_atom": 86, "magnetic_order": "none"}, "run_times": {"this_property": ["Our DFT code, r²SCAN single point with Bader charges (5 atoms, 864 k-points): 32 s on 4 vCPUs (Intel Xeon)."]}}